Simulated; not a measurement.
{"formula": "Cs3TlV2Cl9", "space_group": "C2/m", "property": "altermagnetism and spin splitting", "method": {"name": "r²SCAN+U+rVV10 (U = 1 eV on V)", "program": "dft", "known_error": "Its classing of a given order agreed with a second analysis for all 137 antiferromagnets in our tests, so it is as sure as the calculated order and structure."}, "notes": ["These values belong to the calculated collinear order, which may well not be the real one, and another order would have others.", "The values leave out spin–orbit coupling.", "The remaining notes are on the crystal's structure and ground state.", "In our tests on five chlorides and bromides, the gap in r²SCAN with a U was up to 1.5 eV too narrow.", "r²SCAN+U+rVV10 can choose the wrong magnetic order, or give one to a crystal that really has none.", "With a U, an order of the d orbitals can distort a crystal far more than it really does."], "values": {"is_altermagnet": false, "largest_spin_moment_within_a_sphere_μB": 2.11}, "structure": {"cell": {"a": 12.593, "b": 7.352, "c": 9.339, "beta": 90.4}, "sites": [["Cs", "2a", 0, 0, 0], ["Cs", "4i", 0.3321, 0, 0.3369], ["Tl", "2c", 0, 0, 0.5], ["V", "4i", 0.3355, 0, 0.852], ["Cl", "2b", 0, 0.5, 0], ["Cl", "4e", 0.25, 0.25, 0], ["Cl", "4i", 0.1813, 0, 0.7044], ["Cl", "8j", 0.0889, 0.2703, 0.297]], "relaxed_in": "r²SCAN+U+rVV10 (U = 1 eV on V)", "starting_structure": "a calculated one from the Alexandria database"}, "ground_state": {"method": "r²SCAN+U+rVV10", "program": "dft", "energy_above_hull_meV_per_atom": 49, "magnetic_order": "antiferromagnetic"}, "notes_on_the_results": {"notes": ["In the calculated order, spins are parallel out to 4.97 Å, and opposed in all of the V–V pairs at 5.09 Å and in all at 7.29 Å. The real crystal's pattern can be another.", "It isn't an altermagnet, since a translation takes one spin's atoms to the other's, which makes the two spins' bands the same at every k-point. None of the orders that were searched is one.", "The remaining notes are on the crystal's structure and ground state.", "The crystal's relaxation began in space group P-3m1 with 15 atoms in the primitive cell, and didn't keep that symmetry."]}}